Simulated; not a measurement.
{"formula": "Sc5N4", "space_group": "R-3m", "property": "relaxed structure and formation energy", "method": {"name": "r²SCAN", "program": "dft", "known_error": "On compounds other than oxides and halides in our tests, it missed measured formation enthalpies by 0.06 eV per atom and volumes by 1.6% on average. Its competing phases and elements may have used one too. Put on one zero, their energies agreed within 0.13 meV per atom in nine of ten, but about one magnetic run in fifty ended in another state."}, "notes": ["A learned potential took the relaxation's first steps, and DFT finished it. No distortion of lower symmetry was looked for, except any that an order of spins or orbitals brings, so the crystal may be unstable against one.", "The hull is built from a list of measured and predicted phases of these elements, in the same method. Most of those were relaxed by a learned potential and then loosely by DFT, which in a few left the potential's cell as it was.", "In our tests the cohesive energies of 22 transition metals missed by 0.4 eV per atom on average, and a compound carries its elements' errors in proportion.", "The states at the Fermi level are averaged over about 0.1 eV.", "A label such as Sc1 counts that element's sites, in the structure's order.", "The formation energy is relative to hcp Sc (ferromagnetic in r²SCAN, unlike the real metal; the moments lower it by about 40 meV per atom) and N₂ molecules.", "Our list of phases has no other structure of this formula, so none was compared."], "values": {"formation_energy_eV_per_atom": -1.941, "energy_above_hull_meV_per_atom": 16, "cohesive_energy_eV_per_atom": 6.31, "band_gap_eV": 0.0, "states_at_fermi_level_per_eV_per_atom": 0.28, "unenhanced_sommerfeld_coefficient_mJ_per_K2_per_mol_of_atoms": 0.66, "density_g_per_cm3": 4.01, "volume_Å3_per_atom": 12.93, "magnetic_order": "none", "dimensions_of_bonding": 3, "is_polar": false, "nearest_neighbours_Å": {"Sc–N": 2.15}, "neighbours": {"Sc1": "6 N at 2.27 Å and 12 Sc (6 at 3.13 and 6 at 3.20 Å) [ScN₆ octahedron]", "Sc2": "3 N at 2.15 Å and 12 Sc (3 at 3.14, 6 at 3.20 and 3 at 3.50 Å)", "Sc3": "6 N (3 at 2.21 and 3 at 2.34 Å) and 12 Sc (3 at 3.13, 3 at 3.14 and 6 at 3.20 Å) [ScN₆ octahedron, angles 86 to 93°]", "N1": "6 Sc (3 at 2.15 and 3 at 2.34 Å)", "N2": "6 Sc (3 at 2.21 and 3 at 2.27 Å)"}, "lowest_mixture_of_other_formulas": [{"formula": "Sc6N5", "space_group": "C2/m", "share_of_atoms": 0.978, "formation_energy_eV_per_atom": -2.002, "structure_is_from": "Alexandria"}, {"formula": "Sc", "share_of_atoms": 0.022}], "energy_above_that_mixture_meV_per_atom": 16}, "structure": {"cell": {"a": 3.203, "c": 39.28}, "sites": [["Sc", "3a", 0, 0, 0], ["Sc", "6c", 0, 0, 0.2045], ["Sc", "6c", 0, 0, 0.3976], ["N", "6c", 0, 0, 0.1008], ["N", "6c", 0, 0, 0.2999]], "relaxed_in": "r²SCAN", "before_relaxation": {"source": "a calculated one, made by putting other elements into a structure from the Materials Project or the Crystallography Open Database and relaxing it with the learned potential PET-OMat", "space_group": "R-3m", "cell": {"a": 3.217, "c": 39.392}, "sites": [["Sc", "3a", 0, 0, 0], ["Sc", "6c", 0, 0, 0.2041], ["Sc", "6c", 0, 0, 0.3979], ["N", "6c", 0, 0, 0.101], ["N", "6c", 0, 0, 0.2999]]}}, "notes_on_the_results": {"notes": ["No lower state came from starting with parallel spins."]}, "run_times": {"relaxation_and_ground_state": ["r²SCAN single point, 5 runs (9 atoms): from 6 s (289 k-points, light settings) to 10 s (289 k-points, spin-polarised, light settings) on 4 vCPUs (AMD EPYC), summing to 44 s.", "r²SCAN relaxation (9 atoms, 361 k-points, 5 steps): 6 s on 16 vCPUs (AMD EPYC).", "r²SCAN single point with band energies (9 atoms, 400 k-points, bands at 165 k-points): 15 s on 4 vCPUs (AMD EPYC).", "Together these used 5.5 vCPU-minutes."]}}